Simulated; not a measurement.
{"formula": "Ni2VGe", "space_group": "P4/mmm", "property": "relaxed structure and formation energy", "method": {"name": "r²SCAN", "program": "dft", "known_error": "On magnetic metals in our tests, it missed measured formation enthalpies by 0.08 eV per atom and volumes by 2% on average. Its competing phases and elements may have used any of our builds. Put on one zero, their energies agreed within 0.13 meV per atom in nine of ten, but about one magnetic run in fifty ended in another state."}, "notes": ["A learned potential took the relaxation's first steps, and DFT finished it. No distortion of lower symmetry was looked for, except any that an order of spins or orbitals brings, so the crystal may be unstable against one.", "The hull is built from a list of measured and predicted phases of these elements, in the same method. Most of those were relaxed by a learned potential and then loosely by DFT, which in a few left the potential's cell as it was.", "In our tests the cohesive energies of 22 transition metals missed by 0.4 eV per atom on average, and a compound carries its elements' errors in proportion.", "The states at the Fermi level are averaged over about 0.1 eV.", "r²SCAN can give a metal moments that are too large, or that the real one lacks, and can choose the wrong order."], "values": {"formation_energy_eV_per_atom": -0.23, "energy_above_hull_meV_per_atom": 103, "cohesive_energy_eV_per_atom": 4.69, "band_gap_eV": 0.0, "states_at_fermi_level_per_eV_per_atom": 0.53, "unenhanced_sommerfeld_coefficient_mJ_per_K2_per_mol_of_atoms": 1.25, "density_g_per_cm3": 8.25, "volume_Å3_per_atom": 12.12, "magnetic_order": "ferromagnetic", "kind_of_order_is_decided_in_this_method": true, "net_moment_μB_per_formula_unit": 2.45, "dimensions_of_bonding": 3, "is_polar": false, "nearest_neighbours_Å": {"Ni–Ge": 2.57, "Ni–V": 2.57}, "neighbours": {"Ni": "4 V at 2.57 Å, 4 Ge at 2.57 Å and 4 Ni at 2.61 Å [cuboctahedron]", "V": "8 Ni at 2.57 Å and 4 Ge at 2.61 Å [cuboctahedron]", "Ge": "8 Ni at 2.57 Å and 4 V at 2.61 Å [cuboctahedron]"}, "shortest_distances_of_other_pairs_Å": {"V–V": 3.57, "Ge–Ge": 3.57}, "lowest_mixture_of_other_formulas": [{"formula": "VNiGe", "space_group": "Pnma", "share_of_atoms": 0.6, "formation_energy_eV_per_atom": -0.398, "structure_is_from": "the Materials Project"}, {"formula": "Ni3Ge", "space_group": "Pm-3m", "share_of_atoms": 0.2, "formation_energy_eV_per_atom": -0.244, "structure_is_from": "the Materials Project"}, {"formula": "VNi3", "space_group": "I4/mmm", "share_of_atoms": 0.2, "formation_energy_eV_per_atom": -0.223, "structure_is_from": "the Materials Project"}], "energy_above_that_mixture_meV_per_atom": 103}, "structure": {"cell": {"a": 3.685, "c": 3.572}, "sites": [["Ni", "2e", 0, 0.5, 0.5], ["V", "1a", 0, 0, 0], ["Ge", "1c", 0.5, 0.5, 0]], "relaxed_in": "r²SCAN", "before_relaxation": {"source": "a calculated one from the Alexandria database", "space_group": "P4/mmm", "cell": {"a": 3.619, "c": 3.748}, "sites": [["Ni", "2e", 0, 0.5, 0.5], ["V", "1a", 0, 0, 0], ["Ge", "1c", 0.5, 0.5, 0]]}}, "notes_on_the_results": {"notes": ["The formation energy is relative to ferromagnetic fcc Ni, bcc V and diamond Ge.", "Another structure of this formula, one built by analogy with a form of Co₂VGe, in space group Fm-3m, lies 24 meV per atom above the crystal."]}, "run_times": {"relaxation_and_ground_state": ["The learned potential PET-OMat, first guess at the structure, which DFT may not use (4 atoms): 8 s on 4 vCPUs (Intel Xeon).", "r²SCAN single point, 14 runs: from 7 s (4 atoms, 192 k-points, spin-polarised) to 77 s (8 atoms, 10×10×10 k-mesh, spin-polarised) on 4 vCPUs, summing to 4.8 min.", "r²SCAN single point, 2 runs (8 atoms, spin-polarised, light settings): 8 s (512 k-points) and 14 s (8×8×8 k-mesh) on 16 vCPUs.", "r²SCAN relaxation, 2 runs (4 atoms, 700 k-points): 22 s (7 steps) and 30 s (spin-polarised, 6 steps) on 4 vCPUs (Intel Xeon).", "r²SCAN relaxation, 6 runs: from 10 s (4 atoms, 4,356 k-points, 4 steps) to 1.9 min (8 atoms, 7×7×7 k-mesh, spin-polarised, 20 steps) on 16 vCPUs (Intel Xeon), summing to 3.6 min.", "r²SCAN relaxation, 2 runs (8 atoms, 350 k-points, spin-polarised, 9 steps): 58 to 88 s each on 16 vCPUs (Intel Xeon).", "r²SCAN single point with band energies (4 atoms, 4,312 k-points, bands at 382 k-points, spin-polarised): 13 s on 16 vCPUs (Intel Xeon).", "Together these used 2.1 vCPU-hours."]}}